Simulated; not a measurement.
{"formula": "C10H14Cl4CoN4", "space_group": "C2/c", "property": "Bader charges", "method": {"name": "r²SCAN+rVV10, with Bader's analysis of the density", "program": "our DFT code", "known_error": "In our tests on over 100 crystals, our DFT code's and VASP's mean charges of an element differed by 0.01 e in the median, and by about 0.3 e at most, in perchlorates, where our DFT code's match a calculation with all the electrons."}, "notes": ["Sites are numbered by element in the order of the structure's list, and are given only where an element's atoms differ by 0.05 e or more.", "A Bader charge is not an oxidation state: in a salt it's usually smaller, and in an alloy it also counts how the atoms share the space.", "Our own script averages the atoms' charges, and gives any maximum of the density on a bond between two like atoms of a non-metal or metalloid to those atoms.", "The remaining notes are on the crystal's structure and ground state.", "Without a U, the gap in r²SCAN+rVV10 of a compound with moments on an open d shell can be several times too narrow.", "r²SCAN+rVV10 can choose the wrong magnetic order, or give one to a crystal that really has none."], "caution": "The crystal's structure or ground state is in some doubt; see the notes after the results.", "structure": {"cell": {"a": 7.995, "b": 14.2, "c": 13.261, "beta": 96.27}, "sites": [["Co", "4e", 0, 0.0417, 0.25], ["C", "8f", 0.0097, 0.2735, 0.4748], ["C", "8f", 0.0127, 0.3301, 0.3913], ["C", "8f", 0.0786, 0.4149, 0.1174], ["C", "8f", 0.085, 0.3009, 0.9465], ["C", "8f", 0.1673, 0.4404, 0.0395], ["N", "8f", 0.0991, 0.2487, 0.8647], ["N", "8f", 0.1679, 0.3844, 0.9568], ["H", "8f", 0.0372, 0.1862, 0.8572], ["H", "8f", 0.0787, 0.2077, 0.482], ["H", "8f", 0.0871, 0.3081, 0.332], ["H", "8f", 0.0808, 0.4606, 0.1827], ["H", "8f", 0.1612, 0.2736, 0.8073], ["H", "8f", 0.2338, 0.408, 0.9], ["H", "8f", 0.2402, 0.5044, 0.0379], ["Cl", "8f", 0.1031, 0.0504, 0.6323], ["Cl", "8f", 0.2227, 0.1331, 0.304]], "relaxed_in": "r²SCAN+rVV10", "starting_structure": "a measured one from the Crystallography Open Database"}, "values": {"mean_charges_e": {"Co": 1.16, "C": 0.31, "N": -1.33, "H": 0.27, "Cl": -0.7}, "charges_of_unlike_sites_e": {"C1": 0.01, "C2": -0.02, "C3": 0.04, "C4": 1.11, "C5": 0.43, "H1": 0.49, "H2": 0.11, "H3": 0.1, "H4": 0.09, "H5": 0.48, "H6": 0.49, "H7": 0.15}, "mean_basin_volumes_Å3": {"Co": 12.7, "C": 10.1, "N": 14.8, "H": 4.8, "Cl": 33.3}}, "ground_state": {"method": "r²SCAN+rVV10", "program": "our DFT code", "energy_above_hull_meV_per_atom": 164, "magnetic_order": "ferromagnetic", "kind_of_order_is_decided_in_this_method": false}, "notes_on_the_results": {"notes": ["The remaining notes are on the crystal's structure and ground state.", "The magnetic order is undecided, since the lowest states are too close to rank with confidence."]}, "run_times": {"this_property": ["Our DFT code, r²SCAN+rVV10 single point with Bader charges (66 atoms, 60 k-points, spin-polarised): 3.5 min on 16 vCPUs (Intel Xeon)."]}}